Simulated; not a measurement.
{"formula": "SrMnGa2Ge", "space_group": "P4/mmm", "property": "relaxed structure and formation energy", "method": {"name": "r²SCAN", "program": "dft", "known_error": "On magnetic metals in our tests, it missed measured formation enthalpies by 0.08 eV per atom and volumes by 2% on average. Its competing phases and elements may have used any of our builds. Put on one zero, their energies agreed within 0.13 meV per atom in nine of ten, but about one magnetic run in fifty ended in another state."}, "notes": ["A learned potential took the relaxation's first steps, and DFT finished it. No distortion of lower symmetry was looked for, except any that an order of spins or orbitals brings, so the crystal may be unstable against one.", "The hull is built from a list of measured and predicted phases of these elements, in the same method. Most of those were relaxed by a learned potential and then loosely by DFT, which in a few left the potential's cell as it was.", "In our tests the cohesive energies of 22 transition metals missed by 0.4 eV per atom on average, and a compound carries its elements' errors in proportion.", "The states at the Fermi level are averaged over about 0.1 eV.", "Our list of phases has no other structure of this formula, so none was compared.", "r²SCAN can give a metal moments that are too large, or that the real one lacks, and can choose the wrong order."], "structure": {"cell": {"a": 4.728, "c": 4.701}, "sites": [["Sr", "1a", 0, 0, 0], ["Mn", "1d", 0.5, 0.5, 0.5], ["Ga", "2e", 0, 0.5, 0.5], ["Ge", "1c", 0.5, 0.5, 0]], "relaxed_in": "r²SCAN", "before_relaxation": {"source": "a calculated one from the Alexandria database", "space_group": "P4/mmm", "cell": {"a": 4.698, "c": 4.623}, "sites": [["Sr", "1a", 0, 0, 0], ["Mn", "1d", 0.5, 0.5, 0.5], ["Ga", "2e", 0, 0.5, 0.5], ["Ge", "1c", 0.5, 0.5, 0]]}}, "values": {"formation_energy_eV_per_atom": -0.303, "energy_above_hull_meV_per_atom": 197, "cohesive_energy_eV_per_atom": 3.22, "band_gap_eV": 0.0, "states_at_fermi_level_per_eV_per_atom": 0.32, "unenhanced_sommerfeld_coefficient_mJ_per_K2_per_mol_of_atoms": 0.75, "density_g_per_cm3": 5.6, "volume_Å3_per_atom": 21.02, "magnetic_order": "antiferromagnetic", "kind_of_order_is_decided_in_this_method": true, "net_moment_μB_per_formula_unit": 0.0, "dimensions_of_bonding": 3, "is_polar": false, "nearest_neighbours_Å": {"Mn–Ge": 2.35, "Mn–Ga": 2.36, "Sr–Ga": 3.33}, "neighbours": {"Sr": "8 Ga at 3.33 Å and 4 Ge at 3.34 Å [cuboctahedron]", "Mn": "2 Ge at 2.35 Å and 4 Ga at 2.36 Å", "Ga": "2 Mn at 2.36 Å (180° apart), 4 Sr at 3.33 Å, 4 Ge at 3.33 Å and 4 Ga at 3.34 Å", "Ge": "2 Mn at 2.35 Å (180° apart), 8 Ga at 3.33 Å and 4 Sr at 3.34 Å"}, "lowest_mixture_of_other_formulas": [{"formula": "SrGa4", "space_group": "I4/mmm", "share_of_atoms": 0.5, "formation_energy_eV_per_atom": -0.479, "structure_is_from": "the Materials Project"}, {"formula": "SrMn2Ge2", "space_group": "I4/mmm", "share_of_atoms": 0.5, "formation_energy_eV_per_atom": -0.521, "structure_is_from": "the Materials Project"}], "energy_above_that_mixture_meV_per_atom": 197}, "notes_on_the_results": {"notes": ["The formation energy is relative to fcc Sr (ferromagnetic in r²SCAN, unlike the real metal; the moments lower that metal by about 8 meV per Sr atom), antiferromagnetic δ-Mn (lower in r²SCAN than its usual form), α-Ga and diamond Ge."]}, "run_times": {"relaxation_and_ground_state": ["The learned potential PET-OMat, first guess at the structure, which DFT may not use (5 atoms): 6 s on 4 vCPUs (Intel Xeon).", "r²SCAN single point, 15 runs: from 3 s (5 atoms, 5×5×5 k-mesh, spin-polarised) to 14 s (5 atoms, 864 k-points, spin-polarised) on 4 vCPUs (AMD EPYC), summing to 2.0 min.", "r²SCAN single point (10 atoms, 432 k-points, spin-polarised): 6 s on 16 vCPUs (AMD EPYC).", "r²SCAN relaxation (5 atoms, 360 k-points, spin-polarised, 5 steps): 16 s on 4 vCPUs (AMD EPYC).", "r²SCAN single point with band energies (10 atoms, 432 k-points, bands at 106 k-points, spin-polarised): 18 s on 16 vCPUs (AMD EPYC).", "Together these used 16 vCPU-minutes."]}}